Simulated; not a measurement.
{"formula": "Li6AmO6", "space_group": "R-3m", "property": "refractive index and optical absorption", "method": {"name": "r²SCAN by independent particles, moved to HSE06's gap, without excitons, local fields, phonons or spin–orbit coupling", "program": "dft", "known_error": "We have no test on magnets, and in our tests on 54 other crystals with direct gaps over 1.2 eV, it missed the refractive index measured below the gap by 3% on average."}, "notes": ["Spin–orbit coupling, which is left out, splits a partly filled f shell, and may change the gap and this spectrum markedly.", "The onsets share the error of HSE06's gap. We have no test on such magnets, and in our tests on four magnetic dioxides of actinides HSE06 missed the measured gap by 0.3 eV on average.", "The remaining notes are on the crystal's structure and ground state.", "Nearly all the compounds of Am from which the hull is built are copies of like elements' compounds, so a missing competing phase is likelier than usual.", "A partly filled 5f shell has several states in r²SCAN, and a calculation can end in one that is up to 0.1 eV per atom above the lowest, with another gap and another ranking of the magnetic orders. In our tests against measurement, r²SCAN bound trivalent americium too weakly, by about 0.8 eV for each Am atom, and tetravalent by 0.4. So it can make americium divalent where it really isn't.", "r²SCAN puts the filled 5f levels of americium too high and the empty ones too low, so the real gap may be much wider than r²SCAN's, as it was by 1.5 to 2 eV in our tests of three dioxides.", "r²SCAN can choose the wrong magnetic order, or give one to a crystal that really has none."], "caution": "Some of these results are doubtful; see the notes after them.", "values": {"refractive_index_at_long_wavelengths": 1.88, "electronic_permittivity": 3.55, "refractive_index_at_589_nm": 1.95, "refractive_index_at_589_nm_by_polarisation": {"across c": 2.0, "along c": 1.87}, "birefringence_at_long_wavelengths": 0.117, "birefringence_at_589_nm": 0.145, "abbe_number": null, "onset_of_direct_absorption_at_1_per_μm_eV": 3.15, "onset_above_band_gap_eV": 0.68, "onset_of_direct_absorption_at_10_per_μm_eV": 3.48, "direct_absorption_at_589_nm_per_μm": 0, "efficiency_of_an_ideal_solar_cell_0.5_μm_thick_by_direct_absorption_percent": 2.8}, "structure": {"cell": {"a": 8.312, "c": 7.327}, "sites": [["Li", "18f", 0.3528, 0, 0], ["Am", "3a", 0, 0, 0], ["O", "18h", 0.1234, 0.8766, 0.1465]], "relaxed_in": "r²SCAN", "starting_structure": "a guess, made by putting other elements into another crystal's structure, with its cell estimated from like compounds, by learned potentials and a fit to DFT's volumes"}, "ground_state": {"method": "r²SCAN", "program": "dft", "energy_above_hull_meV_per_atom": 4, "magnetic_order": "antiferromagnetic", "kind_of_order_is_decided_in_this_method": false}, "notes_on_the_results": {"notes": ["Every transition is moved up by 1.86 eV, which makes the least direct gap 2.50 eV, as in HSE06. The band gap in HSE06 is 2.47 eV, and without phonons nothing is absorbed between the two.", "The transition across r²SCAN's least direct gap is forbidden or nearly so: its Kane energy 2|p|²/m is under 0.01 eV. No transition at that point up to 3.0 eV higher has a mean Kane energy of 1 eV.", "Direct absorption that is under 1 per μm, but can still matter in a thick piece, begins at the least direct gap of 2.50 eV.", "Some polarisation reaches 1 per μm at 3.14 eV, and at 3.53 eV all of them do, a spread of 0.40 eV. By axis, it is first reached at 3.15 eV across c and 3.16 eV along c.", "Up to 10 eV, the mean ε₂, smoothed by 0.1 eV, has peaks of 1.6 at 3.6 eV, 4.2 at 5.9 eV, 5.1 at 6.6 eV and 1.9 at 8.7 eV.", "The mean index rises by 0.0688 from 656 to 486 nm, for an Abbe number of 13.9, which doesn't count, since the crystal absorbs at or near those wavelengths.", "Sunlight (AM1.5G) offers 6.6 mA/cm² above the band gap of 2.47 eV, of which a film 500 nm thick on a mirror, with no reflection at its front, absorbs 1.4. With only the radiative loss of a perfect absorber with that gap, a film's efficiency would be 2.8%. That is as uncertain as the absorption near the edge.", "The shift exceeds the gap that it corrects, so the strength of the absorption near the edge is uncertain. Where that absorption is strong, the index is uncertain too, even at long wavelengths. In a magnet one shift for all transitions is crude, and those within an ion's own shell, which colour many such crystals, are missing. Its magnetic order, with its orbitals, has less symmetry than the given structure, and so adds to any difference between polarisations. Domains, or warmth, would average that part out. With Am, spin–orbit coupling could lower the edge by anything from almost nothing to about 1.2 eV, and no value from this spectrum is corrected for that. If p, d or f levels of Am form a band edge, spin–orbit coupling mixes them, which can brighten a weak or forbidden transition, though not one that parity forbids, and can shrink the spread between polarisations. r²SCAN misplaces the f levels of Am, so the transitions from or to them are unreliable.", "The order of its spins splits polarisations that the given structure makes alike, so the spread of the onsets is unsure, and the birefringence may owe something to that order.", "The remaining notes are on the crystal's structure and ground state.", "The ground state's moments on americium are the spins alone, without the orbital moments that spin–orbit coupling brings. The real moments on americium, and their order, may be quite different, or they may vanish.", "The magnetic order is undecided, since the lowest states are too close to rank with confidence.", "A distortion to a lower symmetry strains the crystal by up to 0.4% and shifts atoms by up to 0.01 Å, which is averaged out in the structure that is given."]}, "run_times": {"this_property": ["HSE06 single point with band energies (26 atoms, 3×3×3 k-mesh, bands at 6 k-points, spin-polarised): 7.4 min on 16 vCPUs (Intel Xeon).", "PBEsol+U single point, 2 runs (26 atoms, 9 k-points, spin-polarised): 15 to 17 s each on 4 vCPUs (Intel Xeon).", "PBEsol+U search for the lowest filling of the orbitals (26 atoms, 9 k-points, spin-polarised, light settings): 2.6 min on 4 vCPUs (Intel Xeon).", "HSE06 single point (26 atoms, 3×3×3 k-mesh, spin-polarised): 1.9 min on 16 vCPUs (AMD EPYC).", "r²SCAN single point with independent-particle optics, 2 runs (26 atoms, 147 k-points, spin-polarised): 35 s (1 k-point for the optics, 57 empty bands) and 12 min (92 empty bands, k·p interpolation between the k-points) on 16 vCPUs.", "Together these used 6.1 vCPU-hours."]}}